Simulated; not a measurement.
{"formula": "CaAgInF6", "space_group": "P4_2nm", "property": "Bader charges", "method": {"name": "r²SCAN, with Bader's analysis of the density", "program": "our DFT code", "known_error": "In our tests on over 100 crystals, our DFT code's and VASP's mean charges of an element differed by 0.01 e in the median, and by about 0.3 e at most, in perchlorates, where our DFT code's match a calculation with all the electrons."}, "notes": ["A Bader charge is not an oxidation state: in a salt it's usually smaller, and in an alloy it also counts how the atoms share the space.", "Our own script averages the atoms' charges, and gives any maximum of the density on a bond between two like atoms of a non-metal or metalloid to those atoms.", "The remaining notes are on the crystal's structure and ground state.", "r²SCAN puts Cu's and Ag's filled d levels too high, so such a compound's gap is typically 1 to 2 eV too narrow, and can close."], "values": {"mean_charges_e": {"Ag": 0.8, "Ca": 1.7, "In": 2.2, "F": -0.78}, "mean_basin_volumes_Å3": {"Ag": 20.4, "Ca": 12.1, "In": 11.3, "F": 16.4}}, "structure": {"cell": {"a": 5.205, "c": 10.516}, "sites": [["Ag", "2a", 0, 0, 0], ["Ca", "2a", 0, 0, 0.3303], ["In", "2a", 0, 0, 0.6659], ["F", "4c", 0.1777, 0.1777, 0.51], ["F", "4c", 0.1974, 0.1974, 0.8078], ["F", "4c", 0.2182, 0.2182, 0.179]], "relaxed_in": "r²SCAN", "starting_structure": "a calculated one from the Alexandria database"}, "ground_state": {"method": "r²SCAN", "program": "our DFT code", "energy_above_hull_meV_per_atom": 37, "magnetic_order": "none"}, "run_times": {"this_property": ["Our DFT code, r²SCAN single point with Bader charges (18 atoms, 128 k-points): 26 s on 4 vCPUs (AMD EPYC)."]}}